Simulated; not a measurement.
{"formula": "BaSrPdF6", "space_group": "Aea2", "property": "effective masses", "method": {"name": "r²SCAN without spin–orbit coupling or phonons, as the bare bands' conductivity masses, averaged over each edge's carriers at 300 K", "program": "The DFT code and BoltzTraP2 26.3.1"}, "notes": ["A carrier's mass is the harmonic mean over directions.", "The distance to the next band is the least at one k-point, among the states within 0.1 eV of the edge.", "A density-of-states mass gives the effective density of states at 300 K, and can lie under the conductivity mass where a band isn't parabolic.", "Values are capped at 50 mₑ. A heavier mass is only rough, and the interpolation's noise can make it far too light.", "Coordinates of k are in the reciprocal axes of the conventional cell.", "The remaining notes are on the crystal's structure and ground state.", "In our tests on compounds of Rh, Ir, Pd, Pt or Au with oxygen or a halogen, the gap in r²SCAN was typically 30 to 50% narrower than HSE06's, which may itself be too wide."], "caution": "Some of these results are doubtful; see the notes after them.", "structure": {"cell": {"a": 5.979, "b": 5.985, "c": 16.951}, "sites": [["Ba", "4a", 0, 0, 0], ["Sr", "4a", 0, 0, 0.3238], ["Pd", "4a", 0, 0, 0.6678], ["F", "8b", 0.1621, 0.1617, 0.5837], ["F", "8b", 0.165, 0.1646, 0.751], ["F", "8b", 0.2479, 0.2572, 0.4066]], "relaxed_in": "r²SCAN", "starting_structure": "a calculated one from the Materials Project"}, "values": {"electron_mass_mₑ": 34, "electron_masses_by_direction_mₑ": {"along b": 24, "along a": 24, "along c": "over 50"}, "electron_density_of_states_mass_mₑ": 27, "effective_density_of_conduction_states_at_300_K_per_cm3": 3.5e+21, "conduction_bottom_at": "zone-boundary point k = (0.5, 0.5, 0.5)", "distance_to_the_next_conduction_band_eV": 0.0, "hole_mass_mₑ": 25, "hole_masses_by_direction_mₑ": {"along a": 17, "along b": 17, "along c": "over 50"}, "hole_density_of_states_mass_mₑ": 27, "effective_density_of_valence_states_at_300_K_per_cm3": 3.6e+21, "valence_top_at": "zone-boundary point k = (0, 0, 1)", "distance_to_the_next_valence_band_eV": 0.0}, "ground_state": {"method": "r²SCAN", "program": "dft", "energy_above_hull_meV_per_atom": 14, "magnetic_order": "none"}, "notes_on_the_results": {"notes": ["Electrons, whose edge lies at the zone-boundary point k = (0.5, 0.5, 0.5): 24.0 mₑ along b, 24.0 along a and 240 along c, with a harmonic mean of 34.3. Their density-of-states mass, with all bands and valleys, is 26.7 mₑ. Two bands meet at the edge.", "The valence band comes within 0.02 eV of its top at the zone-boundary point k = (0.5, 0.5, 0.5) too.", "Holes, whose edge lies at the zone-boundary point k = (0, 0, 1): 16.9 mₑ along a, 17.0 along b and 1300 along c, with a harmonic mean of 25.2. Their band comes within 0.02 eV of that edge at the zone-boundary point k = (0.5, 0.5, 0.5), where the gap counts as direct. Their density-of-states mass, with all bands and valleys, is 27.2 mₑ. At the edge's own wavevector, the next band lies 0.04 eV lower. Among the states within 0.1 eV of the edge, that vertical distance falls to zero.", "HSE06 puts a band edge in another valley, so the masses may differ from these.", "The gap of these bands, 2.10 eV, is well under HSE06's with spin–orbit coupling, 3.96, so their edges may be other states than the real ones, or have other shapes."], "on_the_method": {"known_error": "We have no test on bands as narrow as its electrons' and holes', whose masses depend strongly on the functional, and whose real carriers often hop as small polarons."}}, "run_times": {"this_property": ["r²SCAN single point with band energies, 4 runs (18 atoms, 36 k-points): from 16 s (bands at 42 k-points) to 41 s (bands at 320 k-points) on 16 vCPUs (AMD EPYC), summing to 2.0 min.", "r²SCAN single point with band energies (18 atoms, 36 k-points, bands at 1 k-point): 19 s on 4 vCPUs (AMD EPYC).", "BoltzTraP2, band interpolation and Boltzmann transport (18 atoms, 8 bands, 191 irreducible k-points): 4 s on 4 vCPUs (AMD EPYC).", "Together these used 33 vCPU-minutes."]}}